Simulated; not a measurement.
{"formula": "YCrFeSi2", "space_group": "I-4m2", "property": "relaxed structure and formation energy", "method": {"name": "r²SCAN", "program": "dft", "known_error": "On magnetic metals in our tests, it missed measured formation enthalpies by 0.08 eV per atom and volumes by 2% on average. Its competing phases and elements may have used one too. Put on one zero, their energies agreed within 0.13 meV per atom in nine of ten, but about one magnetic run in fifty ended in another state."}, "notes": ["A learned potential took the relaxation's first steps, and DFT finished it. No distortion of lower symmetry was looked for, except any that an order of spins or orbitals brings, so the crystal may be unstable against one.", "The hull is built from a list of measured and predicted phases of these elements, in the same method. Most of those were relaxed by a learned potential and then loosely by DFT, which in a few left the potential's cell as it was.", "In our tests the cohesive energies of 22 transition metals missed by 0.4 eV per atom on average, and a compound carries its elements' errors in proportion.", "The states at the Fermi level are averaged over about 0.1 eV.", "r²SCAN puts the magnetic metals Cr, Fe and Co too low in energy beside many of their compounds, so one that has been made can seem unstable, most of all where that element is among its competing phases. In our tests, the formation energies of CoSb, Co₂P, Zr₂Co, HfCo₂, FeGe, FeSi and Cr₃Si lay about 0.1 to 0.2 eV per atom above measured ones, but those of Pt's alloys with Cr or Fe (CrPt₃, FePt, FePt₃ and Fe₃Pt) lay about as far below.", "r²SCAN can give a metal moments that are too large, or that the real one lacks, and can choose the wrong order."], "structure": {"cell": {"a": 3.902, "c": 10.409}, "sites": [["Y", "2a", 0, 0, 0], ["Cr", "2c", 0, 0.5, 0.25], ["Fe", "2d", 0, 0.5, 0.75], ["Si", "4e", 0, 0, 0.3818]], "relaxed_in": "r²SCAN", "before_relaxation": {"source": "a calculated one from the Alexandria database", "space_group": "I-4m2", "cell": {"a": 3.909, "c": 10.285}, "sites": [["Y", "2a", 0, 0, 0], ["Cr", "2c", 0, 0.5, 0.25], ["Fe", "2d", 0, 0.5, 0.75], ["Si", "4e", 0, 0, 0.3794]]}}, "values": {"formation_energy_eV_per_atom": -0.543, "energy_above_hull_meV_per_atom": 30, "cohesive_energy_eV_per_atom": 4.86, "band_gap_eV": 0.0, "states_at_fermi_level_per_eV_per_atom": 0.39, "unenhanced_sommerfeld_coefficient_mJ_per_K2_per_mol_of_atoms": 0.92, "density_g_per_cm3": 5.3, "volume_Å3_per_atom": 15.85, "magnetic_order": "antiferromagnetic", "kind_of_order_is_decided_in_this_method": true, "net_moment_μB_per_formula_unit": 0.0, "dimensions_of_bonding": 3, "is_polar": false, "nearest_neighbours_Å": {"Cr–Si": 2.38, "Fe–Si": 2.38, "Y–Si": 3.02}, "neighbours": {"Y": "8 Si at 3.02 Å, 4 Cr at 3.25 Å and 4 Fe at 3.25 Å", "Cr": "4 Si at 2.38 Å, 4 Fe at 2.76 Å and 4 Y at 3.25 Å", "Fe": "4 Si at 2.38 Å, 4 Cr at 2.76 Å and 4 Y at 3.25 Å", "Si": "2 Cr at 2.38 Å, 2 Fe at 2.38 Å, 1 Si at 2.46 Å and 4 Y at 3.02 Å"}, "shortest_distances_of_other_pairs_Å": {"Y–Y": 3.9, "Cr–Cr": 3.9, "Fe–Fe": 3.9}, "lowest_mixture_of_other_formulas": [{"formula": "YCr2Si2", "space_group": "I4/mmm", "share_of_atoms": 0.5, "formation_energy_eV_per_atom": -0.567, "structure_is_from": "the Materials Project"}, {"formula": "YFe2Si2", "space_group": "I4/mmm", "share_of_atoms": 0.5, "formation_energy_eV_per_atom": -0.578, "structure_is_from": "the Materials Project"}], "energy_above_that_mixture_meV_per_atom": 30}, "notes_on_the_results": {"notes": ["The formation energy is relative to hcp Y (ferromagnetic in r²SCAN, unlike the real metal; the moments lower it by about 40 meV per atom), antiferromagnetic bcc Cr, ferromagnetic bcc Fe and diamond Si.", "Another structure of this formula, one from our own calculations in space group P4/nmm, lies 10 meV per atom below the crystal. That structure has a formation energy of −0.553 eV per atom and 16.3 Å³ per atom, and is listed with 10 atoms in its primitive cell. On its own mesh of k-points, that structure's gap is zero in r²SCAN."]}, "run_times": {"relaxation_and_ground_state": ["The learned potential PET-OMat, first guess at the structure, which DFT may not use (5 atoms): 11 s on 4 vCPUs (AMD EPYC).", "r²SCAN single point, 13 runs: from 7 s (5 atoms, 576 k-points, light settings) to 38 s (10 atoms, 256 k-points, spin-polarised, light settings) on 4 vCPUs (AMD EPYC), summing to 4.6 min.", "r²SCAN single point, 4 runs (spin-polarised): from 17 s (10 atoms, 288 k-points, light settings) to 26 s (20 atoms, 294 k-points) on 16 vCPUs (AMD EPYC), summing to 80 s.", "r²SCAN relaxation, 2 runs (5 atoms, 512 k-points, spin-polarised, 6 steps): 24 to 28 s each on 4 vCPUs (AMD EPYC).", "r²SCAN relaxation (20 atoms, 294 k-points, spin-polarised, 5 steps): 42 s on 16 vCPUs (AMD EPYC).", "r²SCAN single point, 2 runs (10 atoms, spin-polarised, light settings): 40 s (288 k-points) and 55 s (256 k-points) on 4 vCPUs (AMD EPYC).", "r²SCAN single point (20 atoms, 144 k-points, spin-polarised, light settings): 3.2 min on 16 vCPUs (AMD EPYC).", "r²SCAN single point with band energies (10 atoms, 588 k-points, bands at 149 k-points, spin-polarised): 37 s on 16 vCPUs (AMD EPYC).", "Together these used 2.1 vCPU-hours."]}}